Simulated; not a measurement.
{"material": "amorphous Hf₀.₈Si₀.₂O₂ on monolayer WSe₂", "family": "amorphous insulators on monolayer channels", "design": {"channel": "WSe2", "host": "Hf", "guest": "Si", "share": 0.2, "nitrogen": 0}, "what": "one cell of amorphous Hf₀.₈Si₀.₂O₂", "formula": "Hf28O70Si7", "method": "Quenched from the melt with the learned potential PET-MAD, which also gave the vibrations, and relaxed with its cell in r²SCAN (our DFT code). The gap with vibrations is from one snapshot, so its difference from the gap at rest is noisy. A gap is at Γ. It passes over one filled level for every 20 anions, and up to as many empty ones that are spread over fewer than ten atoms. The optical permittivity is from r²SCAN in VASP.", "check_against_measurements": {"summary": "This method failed its check, against 20 barriers for holes by photoemission on MoS₂ and WS₂ of one or more layers. A change of insulator was 1.31 eV off (root mean square), where 0.5 was allowed and predicting no change gives 1.28. The values were 1.0 eV off, and the worst, one each of TiO₂ and ZnO, 2.5 eV. Three changes of channel on silica were 0.95 eV off, against 0.57. Six conduction edges by internal photoemission were from 0.4 eV too low to 1.4 eV too high. These figures are from before hydrogen was tethered to the anions in the melt. The channel's gap, which the barrier for electrons subtracts, is unchecked, as are the density, the permittivity and the bonds.", "properties": {}}, "caveats": ["By our own rule, a cell is partly crystallised if its cations' strongest Bragg peak is over half a perfect crystal's. Glassy ones have 0.15 to 0.4 of it, and some lie between.", "The hybrid's gaps of these glasses can miss those of real films by about 2 eV either way. Silica's is 9.9 eV against a measured 8.9 (Afanas'ev and Stesmans, 2000)."], "quench_ps": 13.8, "partly_crystallised": false, "density_g_cm3": 7.441, "optical_permittivity_zz": 3.623, "gap_ev": {"r2scan": 4.862, "hse06": 5.953, "dielectric_dependent_pbe0": 6.958, "dielectric_dependent_pbe0_with_vibrations": 6.646}, "cations": {"Hf": {"anions_around": 6.071, "median_bond_angstrom": 2.095}, "Si": {"anions_around": 4.0, "median_bond_angstrom": 1.623}}, "largest_force_left_ev_angstrom": 0.027, "structure_from_learned_potential": {"lattice_angstrom": [[11.261, 0.0, 0.0], [0.0, 11.261, 0.0], [0.0, 0.0, 11.261]], "sites_fractional": [["O", 0.5769, 0.0116, 0.849], ["O", 0.533, 0.0012, 0.2689], ["O", 0.9693, 0.2355, 0.7158], ["O", 0.3411, 0.3363, 0.484], ["O", 0.5335, 0.9239, 0.4945], ["O", 0.3165, 0.6256, 0.3987], ["O", 0.6456, 0.1233, 0.0966], ["Si", 0.6068, 0.9862, 0.3904], ["Hf", 0.7235, 0.0222, 0.9719], ["O", 0.9045, 0.2917, 0.3637], ["Hf", 0.2451, 0.9386, 0.7577], ["O", 0.1548, 0.6107, 0.5671], ["O", 0.6438, 0.3449, 0.4585], ["Si", 0.0632, 0.5171, 0.6182], ["Si", 0.6241, 0.4621, 0.3798], ["O", 0.5666, 0.5382, 0.8215], ["Hf", 0.8103, 0.8843, 0.5245], ["O", 0.6558, 0.118, 0.4215], ["O", 0.9384, 0.0029, 0.5855], ["O", 0.3608, 0.5343, 0.1445], ["Hf", 0.1538, 0.2535, 0.7536], ["Hf", 0.2045, 0.792, 0.0129], ["Hf", 0.7148, 0.7815, 0.1645], ["O", 0.6569, 0.4291, 0.2373], ["O", 0.3803, 0.806, 0.0869], ["O", 0.3249, 0.2646, 0.7364], ["Hf", 0.2324, 0.9636, 0.2736], ["O", 0.9521, 0.4876, 0.5227], ["O", 0.6951, 0.7751, 0.6062], ["O", 0.8586, 0.6903, 0.8464], ["Hf", 0.8822, 0.6193, 0.4022], ["O", 0.748, 0.6409, 0.0705], ["O", 0.1157, 0.3822, 0.6219], ["O", 0.2619, 0.0557, 0.4328], ["Si", 0.5261, 0.4189, 0.8952], ["O", 0.9159, 0.7485, 0.5148], ["Hf", 0.3904, 0.6945, 0.2353], ["O", 0.1028, 0.1559, 0.9038], ["O", 0.2375, 0.1422, 0.2312], ["Hf", 0.4502, 0.9324, 0.9764], ["O", 0.8682, 0.4567, 0.9179], ["O", 0.1069, 0.8708, 0.8632], ["O", 0.1917, 0.9648, 0.092], ["Si", 0.8782, 0.5528, 0.8075], ["Hf", 0.9978, 0.3523, 0.2265], ["Hf", 0.2317, 0.4588, 0.0119], ["Hf", 0.9515, 0.302, 0.5285], ["O", 0.3404, 0.8213, 0.8686], ["O", 0.4071, 0.9889, 0.6882], ["O", 0.7279, 0.906, 0.3653], ["Si", 0.6553, 0.219, 0.523], ["O", 0.3256, 0.8324, 0.3411], ["Hf", 0.5649, 0.9067, 0.6668], ["Hf", 0.3688, 0.5036, 0.5168], ["O", 0.5643, 0.7206, 0.2344], ["O", 0.8333, 0.9013, 0.0509], ["O", 0.7162, 0.0013, 0.6369], ["O", 0.863, 0.3191, 0.0952], ["O", 0.8678, 0.7319, 0.2573], ["O", 0.715, 0.5664, 0.4186], ["O", 0.3215, 0.3095, 0.0695], ["O", 0.8259, 0.1665, 0.8954], ["Hf", 0.1133, 0.0109, 0.5256], ["Hf", 0.9328, 0.8318, 0.9117], ["O", 0.1429, 0.363, 0.3227], ["O", 0.0265, 0.7451, 0.0364], ["O", 0.5212, 0.7457, 0.7443], ["O", 0.4825, 0.4792, 0.344], ["O", 0.3268, 0.0602, 0.89], ["O", 0.2406, 0.6279, 0.9366], ["Hf", 0.6371, 0.6158, 0.6674], ["Si", 0.5263, 0.1127, 0.1763], ["O", 0.3412, 0.5694, 0.6825], ["O", 0.895, 0.5091, 0.2316], ["O", 0.3888, 0.4639, 0.9066], ["O", 0.7813, 0.5244, 0.7053], ["O", 0.5467, 0.2867, 0.8517], ["O", 0.0881, 0.4915, 0.115], ["Hf", 0.7633, 0.4686, 0.095], ["O", 0.1944, 0.7201, 0.1817], ["O", 0.0613, 0.6414, 0.3564], ["Hf", 0.2367, 0.2348, 0.3905], ["O", 0.1222, 0.3769, 0.8905], ["Hf", 0.3919, 0.6342, 0.8267], ["O", 0.0853, 0.1889, 0.4858], ["O", 0.0699, 0.242, 0.0986], ["O", 0.009, 0.5506, 0.7459], ["O", 0.538, 0.5322, 0.5557], ["O", 0.1639, 0.0789, 0.686], ["Hf", 0.4736, 0.3976, 0.1751], ["Hf", 0.1836, 0.7392, 0.4448], ["Hf", 0.0264, 0.6463, 0.1816], ["Hf", 0.8477, 0.1012, 0.7198], ["O", 0.8369, 0.9548, 0.8264], ["Hf", 0.4565, 0.1595, 0.7637], ["O", 0.0983, 0.9006, 0.3737], ["O", 0.5566, 0.1905, 0.6219], ["O", 0.5869, 0.4257, 0.029], ["O", 0.4173, 0.0675, 0.0903], ["O", 0.611, 0.8855, 0.0393], ["Hf", 0.9642, 0.2789, 0.9506], ["O", 0.7888, 0.2249, 0.5862], ["Hf", 0.2266, 0.1464, 0.0466], ["O", 0.4852, 0.2337, 0.2402], ["O", 0.1931, 0.8596, 0.5963]]}, "structure_after_r2scan": {"lattice_angstrom": [[11.19, -0.198, 0.046], [-0.198, 11.203, -0.215], [0.046, -0.215, 11.248]], "sites_fractional": [["O", 0.5799, 0.0102, 0.8497], ["O", 0.5243, 0.0035, 0.2692], ["O", 0.9714, 0.2337, 0.7171], ["O", 0.3364, 0.3395, 0.4902], ["O", 0.5364, 0.9149, 0.4899], ["O", 0.3245, 0.6338, 0.3964], ["O", 0.6485, 0.1242, 0.1024], ["Si", 0.6033, 0.9826, 0.385], ["Hf", 0.7251, 0.0205, 0.9739], ["O", 0.9091, 0.292, 0.3654], ["Hf", 0.2423, 0.9369, 0.7548], ["O", 0.166, 0.6081, 0.5615], ["O", 0.641, 0.3407, 0.462], ["Si", 0.0689, 0.5214, 0.6206], ["Si", 0.6222, 0.4563, 0.3853], ["O", 0.5713, 0.5398, 0.8255], ["Hf", 0.807, 0.8824, 0.5128], ["O", 0.661, 0.1132, 0.4215], ["O", 0.9363, 0.0038, 0.5786], ["O", 0.3592, 0.5371, 0.1518], ["Hf", 0.1575, 0.2562, 0.7517], ["Hf", 0.1971, 0.7899, 0.0051], ["Hf", 0.7219, 0.7881, 0.1697], ["O", 0.656, 0.4275, 0.2412], ["O", 0.3776, 0.8059, 0.0833], ["O", 0.3303, 0.2644, 0.7404], ["Hf", 0.226, 0.9561, 0.2639], ["O", 0.9578, 0.4892, 0.5244], ["O", 0.6933, 0.7723, 0.5982], ["O", 0.8407, 0.6863, 0.8397], ["Hf", 0.8853, 0.6138, 0.4087], ["O", 0.7614, 0.6418, 0.0788], ["O", 0.1156, 0.3863, 0.627], ["O", 0.261, 0.0567, 0.4257], ["Si", 0.5281, 0.4219, 0.8984], ["O", 0.9161, 0.7521, 0.518], ["Hf", 0.3925, 0.7042, 0.2325], ["O", 0.1046, 0.158, 0.8996], ["O", 0.2277, 0.1364, 0.2265], ["Hf", 0.4507, 0.9305, 0.973], ["O", 0.8699, 0.4572, 0.9154], ["O", 0.1015, 0.865, 0.8573], ["O", 0.1901, 0.9639, 0.0792], ["Si", 0.8754, 0.5489, 0.8044], ["Hf", 0.001, 0.3567, 0.2278], ["Hf", 0.2322, 0.4594, 0.0189], ["Hf", 0.9527, 0.302, 0.5311], ["O", 0.3348, 0.8199, 0.8642], ["O", 0.4082, 0.9818, 0.6867], ["O", 0.7232, 0.9039, 0.3491], ["Si", 0.6564, 0.2166, 0.525], ["O", 0.3265, 0.8402, 0.3401], ["Hf", 0.5648, 0.9011, 0.6649], ["Hf", 0.3623, 0.5103, 0.517], ["O", 0.5663, 0.7224, 0.2311], ["O", 0.8358, 0.9027, 0.0518], ["O", 0.7167, 0.9976, 0.6333], ["O", 0.8654, 0.3232, 0.0943], ["O", 0.8683, 0.7363, 0.2691], ["O", 0.7151, 0.5625, 0.4302], ["O", 0.3235, 0.3103, 0.0715], ["O", 0.8258, 0.1654, 0.896], ["Hf", 0.1144, 0.0118, 0.5222], ["Hf", 0.9274, 0.8274, 0.9078], ["O", 0.1506, 0.3632, 0.319], ["O", 0.0188, 0.7354, 0.0264], ["O", 0.5278, 0.7444, 0.7504], ["O", 0.481, 0.4741, 0.3517], ["O", 0.3287, 0.0606, 0.8872], ["O", 0.2435, 0.6236, 0.9439], ["Hf", 0.6451, 0.6139, 0.67], ["Si", 0.525, 0.1146, 0.1786], ["O", 0.336, 0.5655, 0.6906], ["O", 0.8922, 0.5101, 0.2383], ["O", 0.3905, 0.4633, 0.9113], ["O", 0.7823, 0.5095, 0.6993], ["O", 0.5511, 0.2884, 0.8543], ["O", 0.0873, 0.4986, 0.1208], ["Hf", 0.7641, 0.4682, 0.0995], ["O", 0.1823, 0.7446, 0.1836], ["O", 0.0626, 0.6389, 0.3552], ["Hf", 0.2375, 0.2345, 0.3871], ["O", 0.1241, 0.3807, 0.8897], ["Hf", 0.3958, 0.6324, 0.8313], ["O", 0.0872, 0.19, 0.487], ["O", 0.0713, 0.2471, 0.0958], ["O", 0.0106, 0.5628, 0.7466], ["O", 0.5319, 0.5342, 0.5652], ["O", 0.1672, 0.0775, 0.6849], ["Hf", 0.4698, 0.3997, 0.1786], ["Hf", 0.1874, 0.7416, 0.4408], ["Hf", 0.0176, 0.6549, 0.1821], ["Hf", 0.8473, 0.0983, 0.7191], ["O", 0.8375, 0.9514, 0.8254], ["Hf", 0.4567, 0.158, 0.7663], ["O", 0.0943, 0.8966, 0.3715], ["O", 0.5571, 0.1836, 0.6226], ["O", 0.5857, 0.432, 0.0338], ["O", 0.4179, 0.0679, 0.0878], ["O", 0.6104, 0.8847, 0.039], ["Hf", 0.9656, 0.2822, 0.9483], ["O", 0.7895, 0.2251, 0.5891], ["Hf", 0.2251, 0.1458, 0.0438], ["O", 0.4806, 0.2361, 0.2433], ["O", 0.1901, 0.86, 0.5913]]}, "run_times": ["r²SCAN and HSE06 on the channel in our DFT code, 2 runs (3 to 12 atoms): 24 to 45 s each on 16 vCPUs (AMD EPYC, Intel Xeon).", "melt, quench and vibrations of the glass with PET-MAD, 6 runs (105 atoms): 2,193 to 2,435 s each on 4 vCPUs (AMD EPYC).", "r²SCAN relaxation of the glass in our DFT code, 6 runs (105 atoms): 224 to 977 s each on 16 vCPUs (AMD EPYC, Intel Xeon).", "levels of the glass in our DFT code, once with HSE06 and twice with dielectric-dependent PBE0, 6 runs (105 atoms): 405 to 776 s each on 16 vCPUs (AMD EPYC, Intel Xeon).", "melt and quench of the film with PET-MAD, 16 runs (132 atoms): 1,550 to 3,351 s each on 4 vCPUs (AMD EPYC).", "relaxation of the sheet on the film with PET-MAD and D3, 16 runs (168 atoms): 387 to 884 s each on 4 vCPUs (AMD EPYC).", "r²SCAN+rVV10 relaxation of the stack in our DFT code, 15 runs (168 atoms): 100 to 203 s each on 16 vCPUs (AMD EPYC, Intel Xeon).", "r²SCAN+rVV10 relaxation of the stack in our DFT code, with no result as it stopped with an error, 2 runs: 233 to 265 s each on 16 vCPUs (AMD EPYC, Intel Xeon)."]}